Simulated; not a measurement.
{"formula": "MgGa2Se2S2", "space_group": "R-3m", "property": "point defect", "of": {"defect": "Se on S's site"}, "method": {"name": "HSE06 supercell at one k-point, with the atoms held where r²SCAN+rVV10 left them after a search in PBEsol, and corrected for its size", "program": "VASP 6.6.1, with our DFT code for the band gap and the permittivities, and pydefect 0.10.1 for the correction", "known_error": "This sort of defect wasn't checked systematically, but donors' levels deeper than 0.1 eV were 0.3 eV from measured ones on average, and anion vacancies' 0.5 eV; it binds localised holes less deeply than our study in r²SCAN, by up to 2 eV in the widest gaps."}, "notes": ["Charges from +2 to −2 were calculated, in a supercell of 49 atoms whose images lie 10.1 Å apart. There, at one mean-value k-point, away from Γ, VASP relaxed 15 defect structures with PBEsol, and then, with r²SCAN+rVV10, the best at each charge that the defect held. A relaxation stops, often at its first step in the second functional, once it is predicted to gain under 4 meV more in the first or 8 meV in the second, and that gain is counted. One that runs out of steps may have up to 50 meV left. The size correction (after Kumagai and Oba) uses a static permittivity of 6.6 to 10.4 by axis.", "An electron that might trap itself beside it wasn't sought.", "The remaining notes are on the crystal's structure and ground state.", "The gap in r²SCAN+rVV10 is typically 20 to 30% too narrow, by our tests."], "caution": "Some of these results are doubtful; see the notes after them.", "structure": {"cell": {"a": 3.806, "c": 37.604}, "sites": [["Mg", "3a", 0, 0, 0], ["Ga", "6c", 0, 0, 0.2401], ["Se", "6c", 0, 0, 0.1227], ["S", "6c", 0, 0, 0.2982]], "relaxed_in": "r²SCAN+rVV10", "starting_structure": "a calculated one, made by putting other elements into a structure from the Materials Project or the Crystallography Open Database and relaxing it with the learned potential PET-OMat"}, "values": {"stable_charges": null, "transition_levels": null}, "ground_state": {"method": "r²SCAN+rVV10", "program": "our DFT code", "energy_above_hull_meV_per_atom": 0, "magnetic_order": "none"}, "notes_on_the_results": {"notes": ["VASP then ran HSE06 on three of the defect's structures and on the perfect cell, with the atoms held. Those are the states that were stable in r²SCAN or might become so, and the hybrid hasn't tested any other charge. The valence-band top is the perfect cell's highest level, moved by r²SCAN's step from its k-point to the true top, and the gap of 2.4 eV is HSE06's by our DFT code.", "Its levels in HSE06 aren't settled, since the study in r²SCAN, with self-interaction taken out, traps a hole on it, and the hybrid binds it less than that study does, and by under 0.6 eV if at all, on a structure from that study.", "Counting from the valence-band top, the study from r²SCAN+rVV10's energies, in the same gap, has (+1/0) at 0.39 eV. That study's energy at a charge of +1 isn't plain r²SCAN's, whose self-interaction tends to spread a carrier. The trapped hole's energy is taken from its orbital, as calculated in the same structure without that carrier.", "These further numbers aren't settled. By HSE06's own states, at +1 and 0, (+1/0) lies 0.15 eV above the valence-band top."]}, "run_times": {"this_property": ["Our DFT code, r²SCAN single point, 2 runs (7 atoms): 6 s (100 k-points) and 8 s (256 k-points) on 4 vCPUs (AMD EPYC).", "Our DFT code, r²SCAN single point with band energies, 2 runs (7 atoms, 100 k-points): 6 s (bands at 3 k-points) and 10 s (bands at 59 k-points) on 4 vCPUs (AMD EPYC).", "Our DFT code, HSE06 single point with band energies (7 atoms, 100 k-points, bands at 2 k-points): 6.7 min on 16 vCPUs (AMD EPYC).", "Our DFT code, r²SCAN single point with band energies (7 atoms, 128 k-points, bands at 4 k-points): 10 s on 4 vCPUs (Intel Xeon).", "Our DFT code, r²SCAN DFPT Γ-point phonons, permittivity and Born charges with their ground state (7 atoms, 98 k-points, further k-points of its own for the field's response): 14 s on 16 vCPUs (AMD EPYC).", "pydefect, finite-size charge corrections, 23 runs: 2 to 4 s each on 4 vCPUs, summing to 57 s.", "Its runs, timed or not, include those on the perfect crystal, and the semilocal search for the defect's structures."]}}